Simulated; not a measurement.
{"material": "amorphous SiO₂/largely crystalline HfO₂ with an oxide layer of 50% Ga and 50% Sc, at 3.6×10¹⁴ cations/cm²", "family": "thinner and thicker dipole layers between amorphous silica and largely crystalline hafnia", "design": {"dopant": "Sc", "codopant": "Ga", "share": 50, "cations": 4}, "added_cations_1e14_per_cm2": {"Ga": 1.81, "Sc": 1.81}, "method": "Learned potentials made this structure. NEP89 quenched the two films, and PET-MAD relaxed them, and then, with every mass set to 25 u, melted the middle of the stack at 5000 K, held it at 3200 K for 4.5 ps, cooled it to 1400 K in 9 ps and then to 100 K, and relaxed it. r²SCAN at 500 eV (PAW, Γ point, dipole correction) then relaxed it for up to 12 steps, towards 0.12 eV/Å. Atoms tagged 0 stayed where the potentials put them, and those tagged 2 moved as one body. The undoped stacks' and crystalline oxides' values were calculated beforehand in the DFT code, with the same PAW files. A threshold shift is the vacuum step of a blank, which is the same stack with a layer of HfO₂, less this stack's. The blank's layer has as many cations as this one. What HSE06 adds to the blank is taken from a blank with eight. No cell was tested for whether bonds still join the silica to the hafnia.", "check_against_measurements": "At this dose the method failed its check. With La, Al and Y, mean shifts from the blank were 0.165 V off, where predicting no shift gives 0.166, though the three came out in the measured order. From the stack with no layer, which wasn't the check's zero, they were 0.05 V off. The measured values were interpolated or scaled from other doses, and the other elements and quantities are unchecked at this one. No measured shift was compared for Ga. Measured with Sc alone, in other stacks: −0.05 V for a whole film of its oxide, with fixed charge taken out (Adachi et al., ECS Transactions 11(4), 157, 2007).", "limits": "There is no silicon channel, gate metal or fixed charge, and the layer was put at the interface by hand. The potentials have no explicit long-range electrostatics. PET-MAD's energies favour large dipoles more than r²SCAN's do, so it probably exaggerates differences between layers. The slab's free faces can set its gap. The melt's height is fixed by an assumed volume for each oxide, which the added thickness mostly repeats.", "note": "This is one small glass. Its step scatters from glass to glass by 0.6 to 1.2 V, depending on the layer, so only the mean of many is a prediction. A state's shares are as the DFT code divides it among the atoms, and another division would give other shares.", "zero_of_the_shifts": "The blank only adds HfO₂ to HfO₂, which should shift nothing, yet its vacuum step lies 0.21 ± 0.05 V from that of the stack with no layer, for an unknown cause. So the zero of these shifts is unsure by about that much, and those from the blank were mostly more negative than the measured ones. This layer's mean shift is negative from the blank and positive from the stack with no layer, so the calculation doesn't show which way it moves a threshold.", "threshold_shift_of_all_cells_V": {"mean": -0.055, "standard_error": 0.077, "cells": 127, "mean_from_the_stack_with_no_layer": 0.153}, "r2SCAN": {"vacuum_step_hafnia_less_silica_eV": -1.463, "slab_gap_eV": 4.403, "highest_filled_state_shares": {"Si": 0.0, "O": 0.95, "Hf": 0.05, "Ga": 0.0, "Sc": 0.0}, "lowest_empty_state_shares": {"Si": 0.01, "O": 0.31, "Hf": 0.22, "Ga": 0.0, "Sc": 0.45}, "threshold_shift_V": -0.23, "largest_force_left_eV_per_angstrom": 0.079, "dopants": {"Ga": {"effective_coordination_number": 3.92, "oxygen_bond_angstrom": 1.827, "share_of_its_oxygens_on_Si": 0.57, "share_of_its_oxygens_on_Hf": 0.57}, "Sc": {"effective_coordination_number": 3.84, "oxygen_bond_angstrom": 2.01, "share_of_its_oxygens_on_Si": 0.5, "share_of_its_oxygens_on_Hf": 0.75}}, "Si_O_Si_bridges": 40, "oxygens_on_one_Si": 16, "O_O_bonds": 0}, "structure_from_the_learned_potentials": {"cell_angstrom": [10.5, 10.5, 28.0], "elements": "Si Si O O O Si O Si Si O O Si O O Si O O O O O O Si O O Si Si Si Si O O O Si O O O O Si O Si O O O O O Si O O O Si O O Si O Si O O Si O O O Si O Si O O O O O Si O Si O Hf O Hf O O O O O O O O O Hf Hf Hf Hf O O O O O O O Hf Hf Hf O O O O O Hf Hf O O O O Hf O Hf O O O Hf O Hf Hf O Hf O O Hf O O O O Hf Hf Hf O Hf O O O O O Hf O Hf O O O Ga Sc O O Ga O O Sc O O", "tags": "1101001110111000010010110100001001100010000000110111110001011111001110111111111111212121212221121122212222212222121221221212122121211121211112221111111111", "positions_angstrom": [[8.672, 5.85, 12.977], [5.77, 7.542, 9.808], [6.332, 1.3, 5.486], [3.321, 4.214, 12.727], [5.314, 8.679, 8.694], [4.929, 1.329, 6.34], [4.638, 1.93, 11.423], [8.341, 3.485, 10.843], [9.863, 8.475, 12.686], [9.841, 3.925, 7.213], [6.842, 4.606, 15.408], [6.177, 1.499, 11.776], [0.896, 3.972, 11.777], [1.359, 10.039, 5.733], [8.41, 9.022, 7.68], [3.289, 8.158, 5.913], [5.456, 6.79, 6.709], [8.554, 4.75, 11.802], [3.045, 9.826, 7.926], [9.927, 9.384, 7.251], [4.554, 6.624, 10.313], [8.284, 3.799, 7.675], [1.877, 1.607, 11.014], [0.818, 8.982, 12.211], [10.483, 0.13, 6.378], [10.001, 9.757, 15.369], [7.74, 1.018, 6.26], [6.879, 6.454, 7.404], [4.402, 2.863, 6.42], [0.426, 1.409, 7.248], [9.552, 2.38, 11.11], [3.821, 6.833, 6.692], [3.861, 0.31, 5.65], [0.315, 0.269, 14.305], [9.352, 5.329, 14.378], [8.003, 7.577, 7.075], [0.567, 2.962, 7.639], [3.082, 6.84, 8.17], [0.641, 2.699, 10.823], [7.867, 2.301, 7.247], [8.279, 9.181, 9.272], [9.19, 0.723, 5.507], [6.716, 6.516, 9.023], [3.444, 5.372, 6.066], [4.472, 10.071, 8.699], [1.948, 3.514, 7.065], [6.234, 1.034, 13.351], [3.889, 10.399, 10.172], [2.856, 9.693, 6.296], [7.273, 6.517, 13.429], [7.009, 2.815, 11.442], [3.492, 5.824, 9.375], [6.553, 8.254, 11.014], [5.928, 9.167, 16.861], [8.104, 3.951, 9.267], [0.556, 2.949, 9.258], [3.469, 4.04, 7.015], [1.769, 6.246, 13.018], [7.447, 10.14, 7.042], [7.342, 2.412, 16.703], [3.061, 3.367, 14.089], [3.272, 0.195, 12.708], [2.091, 5.058, 12.0], [9.599, 6.965, 12.255], [3.98, 4.497, 8.52], [5.157, 0.792, 7.874], [2.372, 5.447, 10.447], [6.798, 0.321, 10.827], [3.353, 0.965, 11.252], [7.414, 4.981, 6.979], [7.648, 9.437, 10.763], [8.731, 9.423, 11.968], [7.525, 6.741, 18.443], [9.432, 7.41, 18.648], [7.736, 1.254, 18.428], [4.287, 2.416, 14.525], [0.811, 2.217, 16.679], [5.939, 9.993, 15.409], [4.461, 6.977, 14.208], [6.906, 7.815, 16.566], [1.744, 7.327, 16.428], [9.259, 10.498, 18.553], [2.369, 9.54, 22.505], [5.789, 5.349, 18.829], [2.366, 2.856, 20.98], [2.045, 3.875, 17.199], [5.866, 8.104, 20.985], [6.114, 6.497, 15.022], [4.117, 6.701, 20.499], [5.863, 2.463, 18.834], [9.368, 9.536, 22.51], [7.616, 9.223, 20.693], [2.366, 1.479, 22.452], [0.217, 4.968, 17.049], [3.753, 0.531, 16.539], [4.119, 0.19, 22.077], [2.504, 9.277, 16.98], [8.888, 4.276, 15.94], [2.367, 6.73, 22.455], [0.617, 9.223, 20.69], [0.62, 6.702, 20.498], [5.888, 7.885, 18.934], [0.617, 3.973, 20.687], [5.867, 2.856, 20.98], [7.618, 0.189, 22.078], [2.365, 4.288, 22.506], [7.615, 6.703, 20.499], [1.804, 2.375, 13.873], [4.116, 1.452, 20.496], [7.617, 5.439, 22.078], [0.619, 1.451, 20.494], [9.367, 2.855, 20.979], [2.263, 2.625, 18.847], [5.868, 4.284, 22.509], [0.498, 9.737, 16.654], [4.117, 5.44, 22.081], [7.618, 1.451, 20.495], [4.352, 0.423, 14.591], [0.618, 5.439, 22.077], [9.368, 6.726, 22.453], [0.393, 1.061, 18.424], [4.117, 3.974, 20.692], [4.819, 5.752, 16.597], [9.367, 8.105, 20.984], [2.488, 5.413, 18.398], [4.12, 9.226, 20.688], [9.367, 1.475, 22.448], [9.162, 2.586, 14.781], [2.368, 8.106, 20.983], [3.956, 1.512, 18.334], [0.618, 0.19, 22.076], [7.962, 5.025, 17.593], [4.247, 6.687, 18.35], [6.275, 10.343, 17.927], [5.866, 9.534, 22.514], [4.426, 8.462, 17.039], [9.368, 4.286, 22.507], [2.28, 0.126, 18.501], [5.925, 4.059, 17.291], [9.393, 2.526, 18.833], [0.815, 6.659, 18.156], [5.868, 1.474, 22.447], [7.618, 3.974, 20.69], [5.864, 6.725, 22.455], [0.39, 2.017, 14.879], [2.669, 6.53, 14.725], [4.047, 3.178, 17.177], [2.809, 9.412, 14.83], [1.751, 9.889, 13.403], [2.393, 7.956, 18.78], [8.629, 10.463, 15.757], [7.523, 1.325, 14.991], [2.589, 4.45, 15.259], [9.797, 8.498, 14.359]]}, "structure_after_r2SCAN": {"cell_angstrom": [10.5, 10.5, 28.0], "elements": "Si Si O O O Si O Si Si O O Si O O Si O O O O O O Si O O Si Si Si Si O O O Si O O O O Si O Si O O O O O Si O O O Si O O Si O Si O O Si O O O Si O Si O O O O O Si O Si O Hf O Hf O O O O O O O O O Hf Hf Hf Hf O O O O O O O Hf Hf Hf O O O O O Hf Hf O O O O Hf O Hf O O O Hf O Hf Hf O Hf O O Hf O O O O Hf Hf Hf O Hf O O O O O Hf O Hf O O O Ga Sc O O Ga O O Sc O O", "tags": "1101001110111000010010110100001001100010000000110111110001011111001110111111111111212121212221121122212222212222121221221212122121211121211112221111111111", "positions_angstrom": [[8.613, 5.87, 12.887], [5.749, 7.531, 9.805], [6.332, 1.3, 5.486], [3.262, 4.225, 12.617], [5.314, 8.679, 8.694], [4.929, 1.329, 6.34], [4.553, 1.961, 11.293], [8.306, 3.46, 10.823], [9.793, 8.487, 12.569], [9.841, 3.925, 7.213], [6.748, 4.594, 15.233], [6.086, 1.509, 11.648], [0.836, 3.945, 11.742], [1.359, 10.039, 5.733], [8.41, 9.022, 7.68], [3.289, 8.158, 5.913], [5.456, 6.79, 6.709], [8.537, 4.713, 11.779], [3.045, 9.826, 7.926], [9.927, 9.384, 7.251], [4.537, 6.605, 10.31], [8.284, 3.799, 7.675], [1.796, 1.552, 10.975], [0.74, 8.977, 12.063], [10.483, 0.13, 6.378], [9.915, 9.782, 15.207], [7.74, 1.018, 6.26], [6.879, 6.454, 7.404], [4.402, 2.863, 6.42], [0.426, 1.409, 7.248], [9.497, 2.332, 11.084], [3.821, 6.833, 6.692], [3.861, 0.31, 5.65], [0.216, 0.273, 14.122], [9.281, 5.374, 14.3], [8.003, 7.577, 7.075], [0.567, 2.962, 7.639], [3.082, 6.84, 8.17], [0.582, 2.662, 10.808], [7.867, 2.301, 7.247], [8.279, 9.181, 9.272], [9.19, 0.723, 5.507], [6.716, 6.516, 9.023], [3.444, 5.372, 6.066], [4.472, 10.071, 8.699], [1.948, 3.514, 7.065], [6.117, 0.995, 13.199], [3.86, 10.363, 10.158], [2.856, 9.693, 6.296], [7.197, 6.523, 13.283], [6.946, 2.819, 11.387], [3.475, 5.819, 9.366], [6.512, 8.272, 11.004], [5.814, 9.121, 16.675], [8.104, 3.951, 9.267], [0.556, 2.949, 9.258], [3.469, 4.04, 7.015], [1.656, 6.241, 12.925], [7.447, 10.14, 7.042], [7.234, 2.38, 16.493], [3.015, 3.358, 13.967], [3.219, 0.173, 12.613], [2.01, 5.057, 11.919], [9.498, 6.989, 12.122], [3.98, 4.497, 8.52], [5.157, 0.792, 7.874], [2.298, 5.453, 10.376], [6.72, 0.34, 10.695], [3.291, 0.961, 11.178], [7.414, 4.981, 6.979], [7.587, 9.461, 10.722], [8.653, 9.486, 11.94], [7.405, 6.697, 18.24], [9.306, 7.372, 18.464], [7.621, 1.207, 18.224], [4.264, 2.431, 14.395], [0.664, 2.215, 16.476], [5.832, 9.938, 15.226], [4.375, 6.96, 13.984], [6.796, 7.776, 16.377], [1.597, 7.33, 16.259], [9.14, 10.454, 18.371], [2.244, 9.467, 22.299], [5.655, 5.306, 18.613], [2.242, 2.783, 20.773], [1.917, 3.842, 17.031], [5.742, 8.032, 20.779], [6.003, 6.482, 14.836], [3.992, 6.629, 20.293], [5.755, 2.422, 18.627], [9.244, 9.463, 22.303], [7.492, 9.151, 20.486], [2.242, 1.407, 22.246], [0.093, 4.944, 16.89], [3.662, 0.5, 16.379], [3.994, 0.118, 21.87], [2.396, 9.248, 16.823], [8.788, 4.241, 15.797], [2.243, 6.658, 22.248], [0.492, 9.15, 20.483], [0.495, 6.63, 20.292], [5.764, 7.835, 18.726], [0.492, 3.901, 20.48], [5.742, 2.784, 20.773], [7.494, 0.116, 21.872], [2.24, 4.216, 22.3], [7.491, 6.631, 20.292], [1.797, 2.313, 13.76], [3.991, 1.38, 20.289], [7.493, 5.367, 21.872], [0.495, 1.379, 20.287], [9.243, 2.783, 20.773], [2.122, 2.579, 18.648], [5.744, 4.212, 22.302], [0.403, 9.788, 16.497], [3.992, 5.367, 21.874], [7.494, 1.379, 20.288], [4.266, 0.417, 14.456], [0.493, 5.366, 21.871], [9.243, 6.654, 22.246], [0.278, 1.011, 18.214], [3.993, 3.901, 20.485], [4.671, 5.72, 16.381], [9.243, 8.033, 20.777], [2.362, 5.384, 18.208], [3.996, 9.153, 20.482], [9.243, 1.403, 22.242], [9.063, 2.596, 14.555], [2.244, 8.034, 20.776], [3.843, 1.483, 18.147], [0.494, 0.118, 21.869], [7.839, 4.968, 17.434], [4.12, 6.64, 18.146], [6.164, 10.292, 17.739], [5.742, 9.461, 22.307], [4.31, 8.415, 16.836], [9.243, 4.214, 22.3], [2.172, 0.093, 18.33], [5.796, 4.024, 17.077], [9.272, 2.48, 18.607], [0.684, 6.622, 17.968], [5.744, 1.401, 22.24], [7.493, 3.901, 20.483], [5.74, 6.652, 22.248], [0.292, 2.033, 14.662], [2.602, 6.536, 14.599], [3.918, 3.145, 17.007], [2.708, 9.38, 14.69], [1.676, 9.866, 13.261], [2.284, 7.916, 18.59], [8.533, 10.472, 15.583], [7.443, 1.332, 14.778], [2.487, 4.435, 15.112], [9.75, 8.489, 14.241]]}, "run_times": ["melt and quench of 2 cells with the learned potential PET-MAD, 64 runs (154 atoms): 1,962 to 5,348 s each on 4 vCPUs (AMD EPYC, Intel Xeon).", "r²SCAN relaxation, 128 runs (154 atoms): 89 to 797 s each on 16 vCPUs (AMD EPYC, Intel Xeon).", "HSE06 single point, 4 runs (154 atoms): 390 to 873 s each on 16 vCPUs (AMD EPYC, Intel Xeon)."]}